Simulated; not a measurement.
{"formula": "Ti4WC5", "space_group": "R-3m", "property": "electric field gradients and quadrupole couplings", "method": {"name": "r²SCAN", "program": "dft", "known_error": "In our tests on 74 crystals, 83 quadrupole couplings of various elements lay typically 10% from the measured ones, and within 25% four times in five, though small ones can be far off."}, "notes": ["The gradients are for atoms at rest. Vzz is the tensor's principal value of largest size. A coupling is the size of eQVzz/h, for the isotope's tabulated quadrupole moment Q (Stone, IAEA, INDC(NDS)-0833, 2021). A site's number counts its element's sites in the structure's order.", "Spin–orbit coupling is left out, which can move the gradients at and beside W. In our tests it moved some heavy elements' by next to nothing, and Bi's in Bi₂Se₃ by over half.", "We haven't compared a gradient at W with measurement, so the known error doesn't cover it."], "caution": "Some of these results are doubtful; see the notes after them.", "structure": {"cell": {"a": 3.058, "c": 37.647}, "sites": [["Ti", "6c", 0, 0, 0.1997], ["Ti", "6c", 0, 0, 0.4007], ["W", "3a", 0, 0, 0], ["C", "3b", 0, 0, 0.5], ["C", "6c", 0, 0, 0.0999], ["C", "6c", 0, 0, 0.3]], "relaxed_in": "r²SCAN", "starting_structure": "a calculated one from the Materials Project"}, "values": {"sites": {"Ti1": {"Vzz_1e21_V_per_m2": -0.03}, "Ti2": {"Vzz_1e21_V_per_m2": 0.82, "asymmetry": 0.0, "Vzz_axis": "along c", "isotope": "49Ti", "quadrupole_coupling_size_MHz": 4.88, "highest_NQR_line_MHz": 1.05}, "W": {"Vzz_1e21_V_per_m2": -11.3, "asymmetry": 0.0}, "C1": {"Vzz_1e21_V_per_m2": 0.03}, "C2": {"Vzz_1e21_V_per_m2": 0.03}, "C3": {"Vzz_1e21_V_per_m2": -0.37, "asymmetry": 0.0}}}, "ground_state": {"method": "r²SCAN", "program": "dft", "energy_above_hull_meV_per_atom": 48, "magnetic_order": "none"}, "notes_on_the_results": {"notes": ["At Ti1, a coarser mesh of k-points changes the gradient by 37%.", "At W, C1, C2 and C3, a coarser mesh of k-points may change the gradient by up to a quarter, or by 0.04 × 10²¹ V/m² where it is small.", "At Ti1 the asymmetry comes out as 0.00, with Vzz along c, and 49Ti's coupling and highest NQR line as 0.196 and 0.042 MHz. Only Vzz is given as a value, and it shows only that the gradient is near zero, since in a metal so small a one may be mostly the k-mesh's noise.", "At C1 the asymmetry comes out as 0.00. Only Vzz is given as a value, and it shows only that the gradient is near zero, since in a metal so small a one may be mostly the k-mesh's noise.", "At C2 the asymmetry comes out as 0.00. Only Vzz is given as a value, and it shows only that the gradient is near zero, since in a metal so small a one may be mostly the k-mesh's noise."]}, "run_times": {"this_property": ["r²SCAN single point with electric field gradients, 2 runs (10 atoms): 10 s (1,936 k-points) and 17 s (5,292 k-points) on 16 vCPUs (AMD EPYC)."]}}